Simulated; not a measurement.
{"formula": "La10In3Sn3", "space_group": "P-62m", "property": "a calculation that gave no result", "of": {"calculation": "magnetocrystalline anisotropy", "settings": {"functional": "r2SCAN", "self-consistent": false}}, "method": {"name": "magnetocrystalline anisotropy, for the crystal as relaxed in r²SCAN", "program": "dft"}, "notes": ["The remaining notes are on the crystal's structure and ground state.", "r²SCAN can give a metal moments that are too large, or that the real one lacks, and can choose the wrong order."], "caution": "The crystal's structure or ground state is in some doubt; see the notes after the results.", "structure": {"cell": {"a": 9.653, "c": 6.919}, "sites": [["La", "3f", 0.2668, 0, 0], ["La", "3g", 0.7475, 0, 0.5], ["La", "4h", "1/3", "2/3", 0.2674], ["In", "3f", 0.6183, 0, 0], ["Sn", "3g", 0.3858, 0, 0.5]], "relaxed_in": "r²SCAN", "starting_structure": "a calculated one from the Alexandria database"}, "ground_state": {"method": "r²SCAN", "program": "dft", "energy_above_hull_meV_per_atom": 38, "magnetic_order": "ferromagnetic", "kind_of_order_is_decided_in_this_method": false}, "notes_on_the_results": {"notes": ["The anisotropy is not settled, since the spins' response to spin–orbit coupling could not be solved.", "The remaining notes are on the crystal's structure and ground state.", "The magnetic order is undecided, since the lowest states are too close to rank with confidence."]}, "run_times": {"this_calculation": ["r²SCAN single point with force-theorem magnetic anisotropy, stopped by an error (16 atoms, 96 k-points, spin-polarised): 2.5 min on 16 vCPUs (AMD EPYC)."]}}